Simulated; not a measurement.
{"formula": "NiSi", "space_group": "Pmmn", "property": "electric field gradients and quadrupole couplings", "method": {"name": "r²SCAN", "program": "our DFT code", "known_error": "In our tests on 74 crystals, 83 quadrupole couplings of various elements lay typically 10% from the measured ones, and within 25% four times in five, though small ones can be far off."}, "notes": ["The gradients are for atoms at rest. Vzz is the tensor's principal value of largest size. A coupling is the size of eQVzz/h, for the isotope's tabulated quadrupole moment Q (Stone, IAEA, INDC(NDS)-0833, 2021).", "The gradient at Ni is less sure than the known error says. In our repeats of gradients over 0.3 × 10²¹ V/m² that passed our other checks, our DFT code's and VASP's sizes differed by over a quarter at 17 of 48 sites of Ni and 12 of 44 of Ir, against 4% of all others.", "The remaining notes are on the crystal's structure and ground state.", "The measured crystal that matches it was made under high pressure, and may be only metastable at normal pressure.", "A real form can lie above another if it is made at high pressure or temperature. DFT can also misrank two forms, as r²SCAN puts rutile above anatase, and hcp Co above bcc."], "caution": "Some of these results are doubtful; see the notes after them.", "values": {"sites": {"Ni": {"Vzz_1e21_V_per_m2": -1.01, "asymmetry": 0.48, "Vzz_axis": "along c (towards a neighbouring Si)", "isotope": "61Ni", "quadrupole_coupling_size_MHz": 3.94, "highest_NQR_line_MHz": 2.04}, "Si": {"Vzz_1e21_V_per_m2": -3.32, "asymmetry": 0.63}}}, "structure": {"origin_choice": 2, "cell": {"a": 2.963, "b": 3.272, "c": 4.669}, "sites": [["Ni", "2a", 0.25, 0.25, 0.1569], ["Si", "2a", 0.25, 0.25, 0.6566]], "relaxed_in": "r²SCAN", "starting_structure": "a measured one from the Crystallography Open Database"}, "ground_state": {"method": "r²SCAN", "program": "our DFT code", "energy_above_hull_meV_per_atom": 61, "magnetic_order": "none"}, "notes_on_the_results": {"notes": ["By Löwdin's projections, Ni's d orbitals hold 8.90 electrons, and dxy + dx²−y² − (dxz + dyz)/2 − dz² is +0.06, with z along the axis of Vzz. These counts move charge from anions to cations, so they compare only between sites with like neighbours, and to about 0.03 electron. A positive imbalance makes Vzz more positive, but uneven p orbitals, which aren't counted, often outweigh it.", "At Si, a coarser mesh of k-points may change the gradient by up to a quarter, or by 0.04 × 10²¹ V/m² where it is small.", "The remaining notes are on the crystal's structure and ground state.", "The crystal lies 61 meV per atom above another structure of this formula, a measured one (COD 2300558) in space group Pnma."]}, "run_times": {"this_property": ["Our DFT code, r²SCAN single point with electric field gradients, 2 runs (4 atoms): 11 s (8,736 k-points) and 16 s (21,216 k-points) on 16 vCPUs.", "Our DFT code, r²SCAN single point (4 atoms, 4,480 k-points): 20 s on 4 vCPUs (AMD EPYC).", "Together these used 8.5 vCPU-minutes."]}}